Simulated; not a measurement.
{"formula": "MgSiO3", "space_group": "P2_1/c", "property": "barrier to an ion's migration", "of": {"ion": "Mg", "charge": 2, "mechanism": "vacancy", "path": "the easiest that leads in all three directions"}, "method": {"name": "r²SCAN in a supercell, on paths from nudged elastic bands in the learned potential PET-MAD", "program": "The DFT code, with UPET 0.3.1 and ASE 3.30 for the paths", "known_error": "For doubly charged ions in crystals without moments we have compared only four barriers with measurements, which plain r²SCAN missed by 0.1 to 0.3 eV, three of them too low; the highest of those barriers is about 2.7 eV."}, "notes": ["The barrier is the least energy, above the lowest form of one isolated vacancy, at which the hops that were found join into one network in three directions. The energy to make the vacancy, its binding to other defects, and zero-point motion are left out.", "The supercell has 80 atoms and repeats every 9.6 Å, with the crystal's lattice held. The vacancy is made by removing Mg²⁺, against a uniform background charge, so no polaron goes with it.", "The potential's own figures and the size corrections come from structures that the learned potential PET-MAD relaxed and DFT didn't. The potential was trained on r²SCAN, and has no notion of charge.", "Each energy has its own size correction, for the strain between the defect and its periodic copies, which the potential finds in a cell of 320 atoms. By a sum over point charges, the charge's interaction with its copies makes the barrier too high by about 1.8 eV divided by the static permittivity, which wasn't calculated.", "An element's sites are numbered in the order in which the structure lists them.", "The search follows a limited number of forms and hops, and can miss a lower path.", "Fixed settings of the search for hops, unless a run says otherwise: BFGS relaxes the defect's forms to 0.015 eV/Å or for 150 steps, whichever comes first. Each hop is first relaxed halfway along, in up to 5 of the roomiest ways past the atoms in between. Only hops that may bear on a barrier, and a few more, get a band, by one of those ways. Another way gets one only if its middle lies below that band's top, so a lower way can be missed. A band starts with 5 to 9 images between its ends, and has springs of 1 eV/Å² and the improved tangent. FIRE moves it to 0.3 eV/Å or for 25 steps, and then, with its top image climbing and looser limits for the others, to 0.04 eV/Å or for 80 steps. A band that passes a resting place is split there. A top image that hasn't settled is then moved on its own, by BFGS. A hop is given up if its ends relax to other places, if over 0.12 eV/Å is left on its top image, or if an atom jumps over 2.2 Å between images. In a larger cell BFGS relaxes each form and saddle to 0.01 eV/Å or for 110 steps, with a saddle kept from moving along its band. Any band still running 120 minutes into the search is stopped, and so is any relaxation at 180 minutes.", "Fixed settings of DFT's correction of a hop: it takes up to 10 quasi-Newton steps, which start from the potential's force constants and move no atom over 0.2 Å. They end once the next is predicted to change the energy by under 0.02 eV, or 0.06 after the last that is allowed, and that change is added. A saddle whose first forces reach 0.15 eV/Å (rms) is also tested by a step off it, if any step is left.", "The remaining notes are on the crystal's structure and ground state.", "The gap in r²SCAN is typically 20 to 30% too narrow, by our tests."], "caution": "Some of these results are doubtful; see the notes after them.", "values": {"barrier_in_all_three_directions_eV": 3.36, "hops_calculated_in_DFT": [{"between": "Mg1 and Mg1", "length_Å": 4.7, "saddle_above_the_lowest_form_eV": 3.08}, {"between": "Mg1 and Mg1", "length_Å": 4.72, "saddle_above_the_lowest_form_eV": 3.36}], "neighbours_of_the_moving_ion": {"at_the_limiting_saddle": "4 O at 1.91 to 2.22 Å, 2 more O at 2.25 Å and 2 Si at 2.26 Å", "nearest_other_atom_there": "Si at 3.34 Å", "nearest_O_there_had_they_not_moved": "1.71 to 2.17 Å", "nearest_O_when_it_is_on_its_lattice_site": "5 at 1.99 to 2.27 Å"}, "size_correction_in_the_barrier_eV": -0.27, "by_the_learned_potential_alone": {"barrier_in_all_three_directions_eV": 3.36, "energies_along_the_limiting_hop_without_size_correction_eV": [0.01, 0.33, 1.01, 1.95, 3.03, 3.62, 3.08, 1.99, 1.04, 0.33, 0.0], "limiting_hop_bows_by_Å": 0.5}}, "structure": {"cell": {"a": 9.375, "b": 8.81, "c": 5.166, "beta": 103.28}, "sites": [["Mg", "4e", 0.2441, 0.0127, 0.4573], ["Mg", "4e", 0.2489, 0.6536, 0.4652], ["Si", "4e", 0.0536, 0.1629, 0.825], ["Si", "4e", 0.4567, 0.159, 0.2527], ["O", "4e", 0.1057, 0.193, 0.1543], ["O", "4e", 0.1239, 0.6604, 0.7474], ["O", "4e", 0.1344, 0.0176, 0.7447], ["O", "4e", 0.3665, 0.6604, 0.1797], ["O", "4e", 0.3769, 0.5009, 0.6979], ["O", "4e", 0.3938, 0.2185, 0.5115]], "relaxed_in": "r²SCAN", "starting_structure": "a measured one from the Crystallography Open Database"}, "ground_state": {"method": "r²SCAN", "program": "dft", "energy_above_hull_meV_per_atom": 0, "magnetic_order": "none"}, "notes_on_the_results": {"notes": ["As the potential relaxes it, without DFT, the vacancy is lowest at Mg1. It is 0.81 eV higher at Mg2.", "The path also needs 2 other kinds of hop, with lower saddles, which this calculation left to the potential.", "On the potential's vacancy and saddle, r²SCAN found forces of 0.24 eV/Å (rms). Relaxing them in r²SCAN moved atoms by up to 0.04 Å. That took 2 steps for the vacancy and 1 step for the saddle.", "Of 17 candidate hops, the potential has a finished band for 10. With no correction for the cell's size, it has the limiting hop's top at 3.62 eV. The lowest hops that this calculation left to the potential are one from Mg1 to Mg2, of 3.00 Å, with its top at 1.45 eV; one from Mg1 to Mg2, of 2.94 Å, at 1.47 eV; one from Mg1 to Mg2, of 3.16 Å along b, at 2.14 eV. Those with no finished band include one from Mg1 to Mg1, of 4.92 Å along ⟨011⟩, whose roughly relaxed middle lies at 4.27 eV.", "The easiest path, which crosses the crystal along c, takes 1.29 eV, by a calculation that rests partly on structures which only the potential relaxed.", "The potential's own barrier is rough, as any over 3 eV is, since a potential learns few cells that are so squeezed.", "In the supercell the potential has 1.47 eV for the saddle that limits its own easiest path, and on the same structures, with no atom moved, a second potential, PET-OMat, has 1.56 eV."]}, "run_times": {"this_property": ["The learned potential PET-MAD, relaxations and nudged elastic bands for a vacancy's hops, then single points of the smaller cell in PET-OMat (79 atoms, at least 10 paths, minima and saddles relaxed again with 319 atoms): 16 min on 16 vCPUs (Intel Xeon).", "The learned potential PET-MAD, finite-difference Hessian to precondition DFT's steps, 3 runs (79 atoms): 65 to 79 s each on 4 vCPUs, summing to 3.5 min.", "r²SCAN single point, 10 runs (79 atoms, 1 k-point, charged cell): 12 to 22 s each on 4 vCPUs (AMD EPYC), summing to 2.7 min.", "Together these used 4.6 vCPU-hours."]}}